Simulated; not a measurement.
{"formula": "C7H12AgNO3S", "space_group": "C2", "property": "orbital make-up of the electronic states", "method": {"name": "r²SCAN+rVV10, with Löwdin's projections of the states", "program": "our DFT code", "known_error": "In our tests on 61 crystals, our DFT code and VASP agreed within 0.05 eV on a centre and 1 point on a share nine times in ten, but another choice of orbitals often changes a share by 10 to 60% of itself, and typically moves a centre by 0.1 eV, or by 0.3 for an early metal's d and 0.7 for a metal's p."}, "notes": ["Our DFT code projects the states on free atoms' orbitals, made orthogonal by Löwdin's method, and our own script averages over energy, so counts and shares are approximate.", "A shell's centre is the mean energy of the middle 80% of its filled states, over all its element's atoms, and its marks are the means around their 10% and 90% points. Its count includes its share of the bonds, so a formally empty shell has one too.", "Energies are from the valence-band top, and states are counted down to −12 eV. A shell may have gaps between its marks, so its centre is a mean and needn't be a level. Weight in a distant band can pull a mark far out, and the centre too.", "The shares of the highest filled and the lowest empty state are means over any states that are degenerate with them. Those within 0.3 eV can differ, since a flatter band nearby can outweigh that state.", "The remaining notes are on the crystal's structure and ground state.", "r²SCAN+rVV10 puts Cu's and Ag's filled d levels too high, so such a compound's gap is typically 0.6 to 1.1 eV too narrow, and can close."], "caution": "Some of these results are doubtful; see the notes after them.", "values": {"filled_shells": {"Ag 4d": {"electrons_per_atom": 9.9, "centre_eV": -2.28, "lower_mark_eV": -3.6, "upper_mark_eV": -0.7}, "C 2p": {"electrons_per_atom": 2.7, "centre_eV": -5.81, "lower_mark_eV": -8.9, "upper_mark_eV": -3.3}, "O 2p": {"electrons_per_atom": 4.7, "centre_eV": -3.61, "lower_mark_eV": -7.3, "upper_mark_eV": -1.0}, "N 2p": {"electrons_per_atom": 3.8, "centre_eV": -5.89, "lower_mark_eV": -10.3, "upper_mark_eV": -1.4}, "H 1s": {"electrons_per_atom": 0.6, "centre_eV": -5.98, "lower_mark_eV": -10.3, "upper_mark_eV": -3.6}, "S 3p": {"electrons_per_atom": 3.9, "centre_eV": -3.63, "lower_mark_eV": -6.9, "upper_mark_eV": -0.3}}, "shares_within_0.3_eV_of_the_valence_band_top_percent": {"Ag 4d": 36, "S 3p": 32, "O 2p": 21, "C 2p": 5, "H 1s": 3, "N 2p": 1, "the rest": 4}, "shares_within_0.3_eV_of_the_conduction_band_bottom_percent": {"O 2p": 11, "C 2p": 7, "Ag 4d": 4, "S 3p": 4, "H 1s": 3, "the rest": 71}, "shares_of_the_highest_filled_state_percent": {"S 3p": 44, "Ag 4d": 37, "O 2p": 7, "C 2p": 4, "H 1s": 3, "the rest": 4}, "shares_of_the_lowest_empty_state_percent": {"O 2p": 11, "C 2p": 6, "Ag 4d": 4, "S 3p": 3, "H 1s": 2, "the rest": 73}}, "structure": {"cell": {"a": 15.913, "b": 4.738, "c": 14.056, "beta": 110.78}, "sites": [["Ag", "4c", 0.0384, -0.012, 0.4252], ["C", "4c", 0.016, 0.5915, 0.7874], ["C", "4c", 0.1635, 0.5748, 0.3374], ["C", "4c", 0.1618, 0.8829, 0.0045], ["C", "4c", 0.1899, 0.88, 0.3296], ["C", "4c", 0.1516, 0.2214, 0.6425], ["C", "4c", 0.1966, 1.0017, 0.1107], ["C", "4c", 0.2691, 0.9013, 0.2915], ["O", "4c", 0.1147, 0.0555, 0.6848], ["O", "4c", 0.1306, 0.2613, 0.5481], ["O", "4c", 0.1854, 0.254, 0.127], ["N", "4c", 0.2408, 0.8219, 0.1852], ["H", "4c", 0.0026, 0.7982, 0.8127], ["H", "4c", 0.0026, 0.4258, 0.834], ["H", "4c", 0.1039, 1.0066, 0.9592], ["H", "4c", 0.0859, 0.5828, 0.7924], ["H", "4c", 0.1336, 0.9962, 0.2759], ["H", "4c", 0.1642, 0.4508, 0.272], ["H", "4c", 0.1441, 0.6604, 0.0042], ["H", "4c", 0.2076, 0.982, 0.4038], ["H", "4c", 0.2092, 0.4767, 0.4067], ["H", "4c", 0.2132, 0.9027, -0.0301], ["H", "4c", 0.2073, 0.6202, 0.7012], ["H", "4c", 0.2413, 0.6131, 0.1687], ["S", "4c", 0.0524, 0.5354, 0.3443]], "relaxed_in": "r²SCAN+rVV10", "starting_structure": "a measured one from the Crystallography Open Database"}, "ground_state": {"method": "r²SCAN+rVV10", "program": "our DFT code", "energy_above_hull_meV_per_atom": 154, "magnetic_order": "none"}, "notes_on_the_results": {"notes": ["What a shell has below the lowest energy that is counted, as in the 2s bands of N, O and F, is left out, so its count can be short. That limit may run through a band here, so the marks and centres of N 2p and H 1s may depend on it.", "The rest of the states lies in shells that aren't named, such as most elements' outer s, or in no orbital, as between the atoms. At the conduction-band bottom it is so large that the named shells are a poor description. Most metals' empty p shells aren't projected on, so their neighbours' counts and shares take in part of that weight.", "The remaining notes are on the crystal's structure and ground state.", "The crystal's relaxation moved far from the starting structure.", "Its volume ends 6% smaller and its cell's c ends 9% shorter than in the measured structure from which it began. The calculation leaves out thermal and zero-point expansion."]}, "run_times": {"this_property": ["Our DFT code, r²SCAN+rVV10 single point with density of states (50 atoms, 6×6×6 k-mesh, 13×13×13 k-mesh for the density of states): 8.0 min on 16 vCPUs (AMD EPYC)."]}}